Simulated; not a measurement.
{"formula": "K3(CO3)F", "space_group": "R-3c", "property": "point defect", "of": {"defect": "F vacancy"}, "method": {"name": "r²SCAN supercell at one k-point, searched from several starting structures in PBEsol, corrected for its size, and set against HSE06's band edges", "program": "VASP 6.6.1, with our DFT code for the band edges and the permittivity, and pydefect 0.10.1 for the correction", "known_error": "Seven anion vacancies' levels were 0.6 eV from measured ones on average; formation energies were 0.5 eV off for Schottky and Frenkel pairs, nearly all in halides, and a like calculation of neutral oxygen vacancies was 0.8 eV off."}, "notes": ["Charges from +1 to −1 were calculated, in a supercell of 64 atoms whose images lie 10.1 Å apart. There, at one mean-value k-point, away from Γ, VASP relaxed six defect structures with PBEsol, and then, with r²SCAN, the best at each charge that the defect held. A relaxation stops, often at its first step in the second functional, once it is predicted to gain under 4 meV more in the first or 8 meV in the second, and that gain is counted. One that runs out of steps may have up to 50 meV left. The size correction (after Kumagai and Oba) uses a static permittivity of 6.0 to 6.6 by axis.", "The remaining notes are on the crystal's structure and ground state.", "The gap in r²SCAN is typically 20 to 30% too narrow, by our tests."], "structure": {"cell": {"a": 7.421, "c": 16.106}, "sites": [["K", "18e", 0.4305, 0, 0.25], ["C", "6a", 0, 0, 0.25], ["O", "18e", 0.8254, 0, 0.25], ["F", "6b", 0, 0, 0]], "relaxed_in": "r²SCAN", "starting_structure": "a measured one from the Crystallography Open Database"}, "values": {"host_band_gap_eV": 5.87, "stable_charges": [1, 0, -1], "transition_levels": [{"charges": "+1/0", "above_valence_band_eV": 3.83, "below_conduction_band_eV": 2.04}, {"charges": "0/-1", "above_valence_band_eV": 5.77, "below_conduction_band_eV": 0.1}], "formation_energy_with_fermi_level_at_valence_band_top_eV": {"+1": -2.89, "0": 0.94, "-1": 6.71}, "formation_energy_with_fermi_level_in_mid_gap_eV": 0.05, "growth_for_these_energies": {"favours_the_defect": "most", "chemical_potentials_from_elements_at_0_K_eV": {"F": -5.86}, "in_equilibrium_with": ["elemental K", "solid KF from the Materials Project"]}, "opposite_growth": {"chemical_potentials_from_elements_at_0_K_eV": {"F": -2.88}, "in_equilibrium_with": ["O₂ gas at 1000 K and 1 bar", "solid KF from the Materials Project", "solid K₂CO₃ from the Materials Project", "solid K₂C₂O₅ from our own calculations"], "adds_to_formation_energy_eV": 2.98}, "unpaired_electrons": {"+1": 0, "0": 1, "-1": 0}, "capture_of_a_carrier": {"charge_before": 0, "captures": "hole", "zero_phonon_line_eV": 3.83, "relaxation_energy_eV": 0.9, "mean_phonon_energy_meV": 51, "huang_rhys_factor": 17.6, "classical_barrier_to_nonradiative_capture_eV": 2.39, "emission_peak_if_radiative_eV": 2.93, "emission_width_at_300_K_eV": 0.58}}, "ground_state": {"method": "r²SCAN", "program": "our DFT code", "energy_above_hull_meV_per_atom": 3, "magnetic_order": "none"}, "notes_on_the_results": {"notes": ["Aligned by the mean electrostatic potential, HSE06's valence-band top lies 0.89 eV below r²SCAN's, and its conduction-band bottom 0.30 eV above r²SCAN's, whose gap is 4.68 eV with the supercell's settings. Unless it is said below, a deep level stays put while those edges move, so its depth changes by that edge's shift.", "At a charge of +1, its 6 nearest K (at first 2.58 Å away) move about 0.05 Å outwards. At a charge of 0, with one unpaired electron and 93% of the atoms' spin on six K, its 6 nearest K (at first 2.58 Å away) move about 0.05 Å outwards. At a charge of −1, its 6 nearest K (at first 2.58 Å away) move about 0.05 Å outwards.", "These energies put the crystal 3 meV per atom above its competing phases of other formulas, which is within the functional's error, so it is taken as level with them, which narrows the chemical potentials' range or fixes them.", "At a charge of 0 the defect can capture a hole from the valence-band top, which frees 3.83 eV. The atoms then move, by 3.0 amu^½ Å in mass-weighted distance, and give 0.90 eV to phonons, so the emission peaks at 2.93 eV. Of that relaxation, 0.54 eV is the correction for the cell's size, mostly for the ions' polarisation beyond it. The motion and its forces are only those within the cell. By the forces that set off that motion, the phonons' mean energy is 51 meV, and so the Huang–Rhys factor is 18. That makes the band 0.50 eV wide at half its height in the cold, and 0.58 eV at 300 K. The two states' parabolas cross 2.4 eV up, which is the classical barrier to capture without light. Any error in HSE06's gap passes into these energies. Stiff modes rule the phonons' mean energy, so the Huang–Rhys factor is a lower bound. The hole is taken from its band's edge, though by this method it first traps itself in this crystal, by 1.06 eV, which would lower the zero-phonon line by as much. In our tests in GaN, this method's emission peaks were 0.15 to 0.9 eV too low.", "F₂ and O₂ are taken as no richer than at 1000 K and 1 bar, and all else is at 0 K. With the Fermi level less than 2.89 eV above the valence-band top its energy is below zero, so it would form until it had pushed the Fermi level back.", "The level (0/−1) lies inside r²SCAN's own conduction band, and would leave the gap if it moved with that edge to HSE06's. The level (0/−1) lies so near the conduction-band bottom that the charge −1 may not be stable. By this method, the last electron at a charge of −1 is bound hardly more deeply, if at all, than one that traps itself in the perfect crystal, which gains 1.15 eV with its self-interaction avoided. So it may belong or pass to the host, and that charge may not be stable. HSE06 often makes so wide a gap too narrow, by a few tenths of an eV or, in the widest, by over 2 eV, so levels may lie further from one edge or both than is given, and one just inside the true gap may be missed. The edges' error also passes into the formation energies of charged states, and of those with a shallow or localised carrier."]}, "run_times": {"this_property": ["Our DFT code, r²SCAN single point (16 atoms, 50 k-points): 9 s on 4 vCPUs (AMD EPYC).", "Our DFT code, HSE06 single point (16 atoms, 3×3×3 k-mesh): 16 s on 16 vCPUs (AMD EPYC).", "Our DFT code, r²SCAN single point with band energies (16 atoms, 80 k-points, bands at 4 k-points): 12 s on 4 vCPUs (AMD EPYC).", "Our DFT code, r²SCAN DFPT Γ-point phonons, permittivity and Born charges with their ground state (16 atoms, 50 k-points, further k-points of its own for the field's response): 29 s on 16 vCPUs (AMD EPYC).", "pydefect, finite-size charge corrections, 7 runs: 2 to 3 s each on 4 vCPUs (Intel Xeon), summing to 15 s.", "Its runs, timed or not, include those on the perfect crystal, and any on an element, but not those behind its hull of competing phases."]}}